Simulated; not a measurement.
{"formula": "CaMn4Al8", "space_group": "I4/mmm", "property": "shifts of the vibrations at Γ with pressure", "method": {"name": "harmonic modes at Γ, from force constants by displacements in r²SCAN, in cells with 2% less and more volume, with the shape and atoms relaxed, in the same magnetic order", "program": "The DFT code, with our own scripts for the modes and their slopes", "known_error": "In our only test on a metal, Sb, the slope was nearly twice the measured one, while in 14 insulators without moments, half of 62 measured slopes, all under 10 cm⁻¹ per GPa, were met within 0.4."}, "notes": ["A Grüneisen parameter is −d ln ν/d ln V, and a slope is that times the frequency over the bulk modulus, both at zero pressure and 0 K.", "In our tests, two codes' Grüneisen parameters differed by up to 0.15 for lines above 170 cm⁻¹, and mostly by up to 0.4 for those from 90 to 150, and none under 90 was compared. For a line near 90 cm⁻¹ that pressure softens fast, they were −5.9 and −4.4.", "In our tests on 20 non-magnetic metals in r²SCAN, 1.5 times the k-points along each axis changed the highest line's Grüneisen parameter by 3% or less in 18, and by 10 and 14% in the other two.", "The magnetic order lowers the symmetry, and so splits some lines. Their means are given.", "The k-points can move a metal's low modes far: in our tests a denser mesh raised one by half in one metal, and made a large imaginary one real in another.", "The remaining notes are on the crystal's structure and ground state.", "r²SCAN can give a metal moments that are too large, or that the real one lacks, and can choose the wrong order."], "caution": "Some of these results are doubtful; see the notes after them.", "values": {"highest_mode_slope_cm-1_per_GPa": 6.4, "highest_mode_gruneisen_parameter": 1.41, "least_gruneisen_parameter_of_modes_from_50_cm-1": 0.94, "modes": [{"frequency_cm-1": 155, "symmetry": "B1u", "allowed_in": "neither Raman nor infrared", "gruneisen_parameter": 1.3, "slope_cm-1_per_GPa": 2.4, "kinetic_energy_and_motion": "Mn 100%"}, {"frequency_cm-1": 164, "symmetry": "Eu", "allowed_in": "infrared", "gruneisen_parameter": 1.2, "slope_cm-1_per_GPa": 2.5, "kinetic_energy_and_motion": "Ca 40%, Al 32%, Mn 28%"}, {"frequency_cm-1": 166, "symmetry": "A2u", "allowed_in": "infrared", "gruneisen_parameter": 1.7, "slope_cm-1_per_GPa": 3.5, "kinetic_energy_and_motion": "Ca 58%, Mn 34%"}, {"frequency_cm-1": 169, "symmetry": "Eg", "allowed_in": "Raman", "gruneisen_parameter": 1.3, "slope_cm-1_per_GPa": 2.8, "kinetic_energy_and_motion": "Al 100%"}, {"frequency_cm-1": 173, "symmetry": "B2u", "allowed_in": "neither Raman nor infrared", "gruneisen_parameter": 1.86, "slope_cm-1_per_GPa": 4.0, "kinetic_energy_and_motion": "Al 90%"}, {"frequency_cm-1": 184, "symmetry": "B1g", "allowed_in": "Raman", "gruneisen_parameter": 0.94, "slope_cm-1_per_GPa": 2.1, "kinetic_energy_and_motion": "Al 100%"}, {"frequency_cm-1": 196, "symmetry": "A2u", "allowed_in": "infrared", "gruneisen_parameter": 1.67, "slope_cm-1_per_GPa": 4.0, "kinetic_energy_and_motion": "Mn 50%, Ca 29%, Al 20%"}, {"frequency_cm-1": 200, "symmetry": "Eu", "allowed_in": "infrared", "gruneisen_parameter": 1.51, "slope_cm-1_per_GPa": 3.7, "kinetic_energy_and_motion": "Mn 85%"}, {"frequency_cm-1": 209, "symmetry": "Eu", "allowed_in": "infrared", "gruneisen_parameter": 1.81, "slope_cm-1_per_GPa": 4.7, "kinetic_energy_and_motion": "Al 80%, Mn 20%"}, {"frequency_cm-1": 209, "symmetry": "A1u", "allowed_in": "neither Raman nor infrared", "gruneisen_parameter": 1.54, "slope_cm-1_per_GPa": 4.0, "kinetic_energy_and_motion": "Mn 100%"}, {"frequency_cm-1": 213, "symmetry": "B1u", "allowed_in": "neither Raman nor infrared", "gruneisen_parameter": 1.41, "slope_cm-1_per_GPa": 3.7, "kinetic_energy_and_motion": "Mn 100%"}, {"frequency_cm-1": 214, "symmetry": "B2u", "allowed_in": "neither Raman nor infrared", "gruneisen_parameter": 1.42, "slope_cm-1_per_GPa": 3.8, "kinetic_energy_and_motion": "Mn 68%, Al 32%"}, {"frequency_cm-1": 230, "symmetry": "A1g", "allowed_in": "Raman", "gruneisen_parameter": 2.15, "slope_cm-1_per_GPa": 6.1, "kinetic_energy_and_motion": "Al 100%"}, {"frequency_cm-1": 234, "symmetry": "A2u", "allowed_in": "infrared", "gruneisen_parameter": 1.45, "slope_cm-1_per_GPa": 4.2, "kinetic_energy_and_motion": "Al 51%, Mn 47%"}, {"frequency_cm-1": 234, "symmetry": "Eu", "allowed_in": "infrared", "gruneisen_parameter": 1.14, "slope_cm-1_per_GPa": 3.3, "kinetic_energy_and_motion": "Mn 65%, Al 26%"}, {"frequency_cm-1": 246, "symmetry": "B2g", "allowed_in": "Raman", "gruneisen_parameter": 1.27, "slope_cm-1_per_GPa": 3.8, "kinetic_energy_and_motion": "Al 100%"}, {"frequency_cm-1": 260, "symmetry": "A2g", "allowed_in": "neither Raman nor infrared", "gruneisen_parameter": 1.41, "slope_cm-1_per_GPa": 4.5, "kinetic_energy_and_motion": "Al 100%"}, {"frequency_cm-1": 265, "symmetry": "Eu", "allowed_in": "infrared", "gruneisen_parameter": 1.33, "slope_cm-1_per_GPa": 4.3, "kinetic_energy_and_motion": "Al 57%, Ca 32%"}, {"frequency_cm-1": 277, "symmetry": "A1g", "allowed_in": "Raman", "gruneisen_parameter": 1.45, "slope_cm-1_per_GPa": 5.0, "kinetic_energy_and_motion": "Al 100%"}, {"frequency_cm-1": 282, "symmetry": "Eg", "allowed_in": "Raman", "gruneisen_parameter": 1.41, "slope_cm-1_per_GPa": 4.9, "kinetic_energy_and_motion": "Al 100%"}, {"frequency_cm-1": 287, "symmetry": "B1g", "allowed_in": "Raman", "gruneisen_parameter": 1.3, "slope_cm-1_per_GPa": 4.6, "kinetic_energy_and_motion": "Al 100%"}, {"frequency_cm-1": 316, "symmetry": "Eu", "allowed_in": "infrared", "gruneisen_parameter": 1.46, "slope_cm-1_per_GPa": 5.7, "kinetic_energy_and_motion": "Al 82%, Mn 18%"}, {"frequency_cm-1": 320, "symmetry": "B2u", "allowed_in": "neither Raman nor infrared", "gruneisen_parameter": 1.49, "slope_cm-1_per_GPa": 5.9, "kinetic_energy_and_motion": "Al 78%, Mn 22%"}, {"frequency_cm-1": 323, "symmetry": "A2g", "allowed_in": "neither Raman nor infrared", "gruneisen_parameter": 1.17, "slope_cm-1_per_GPa": 4.6, "kinetic_energy_and_motion": "Al 100%"}, {"frequency_cm-1": 324, "symmetry": "B2g", "allowed_in": "Raman", "gruneisen_parameter": 1.71, "slope_cm-1_per_GPa": 6.8, "kinetic_energy_and_motion": "Al 100%"}, {"frequency_cm-1": 327, "symmetry": "A2u", "allowed_in": "infrared", "gruneisen_parameter": 1.46, "slope_cm-1_per_GPa": 5.9, "kinetic_energy_and_motion": "Al 75%, Mn 23%"}, {"frequency_cm-1": 371, "symmetry": "Eu", "allowed_in": "infrared", "gruneisen_parameter": 1.41, "slope_cm-1_per_GPa": 6.4, "kinetic_energy_and_motion": "Al 73%, Mn 27%"}], "bulk_modulus_GPa": 81, "percent_change_of_axes_for_1_percent_of_volume": {"a": 0.3, "c": 0.39}}, "structure": {"cell": {"a": 8.93, "c": 5.205}, "sites": [["Ca", "2a", 0, 0, 0], ["Mn", "8f", 0.25, 0.25, 0.25], ["Al", "8i", 0.3432, 0, 0], ["Al", "8j", 0.2719, 0.5, 0]], "relaxed_in": "r²SCAN", "starting_structure": "a calculated one from the Materials Project"}, "ground_state": {"method": "r²SCAN", "program": "dft", "energy_above_hull_meV_per_atom": 16, "magnetic_order": "antiferromagnetic"}, "notes_on_the_results": {"notes": ["If it's really a metal, free electrons largely hide the infrared lines.", "A separate calculation of its harmonic spectrum, by frozen waves, found no imaginary mode at its own wavevectors.", "The remaining notes are on the crystal's structure and ground state.", "A non-collinear magnetic order, of which none was calculated, is likely to be lower.", "In its magnetic order, a distortion strains the crystal by up to 0.3% and shifts atoms by up to 0.05 Å, which is averaged out in the structure that is given."]}, "run_times": {"this_property": ["r²SCAN relaxation in a fixed cell, 7 runs (26 atoms, 243 k-points, spin-polarised): from 90 s (4 steps) to 2.4 min (5 steps) on 16 vCPUs (AMD EPYC), summing to 14 min.", "r²SCAN finite-difference Γ-point phonons with their ground state, 3 runs (26 atoms, 243 k-points, spin-polarised): 2.6 to 3.0 h each on 16 vCPUs (AMD EPYC), summing to 8.2 h.", "Together these used 135 vCPU-hours."]}}